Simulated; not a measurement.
{"formula": "ZrTi2InN", "space_group": "P4/mmm", "property": "Bader charges", "method": {"name": "r²SCAN, with Bader's analysis of the density", "program": "our DFT code", "known_error": "In our tests on over 100 crystals, our DFT code's and VASP's mean charges of an element differed by 0.01 e in the median, and by about 0.3 e at most, in perchlorates, where our DFT code's match a calculation with all the electrons."}, "notes": ["A Bader charge is not an oxidation state: in a salt it's usually smaller, and in an alloy it also counts how the atoms share the space.", "Our own script averages the atoms' charges, and gives any maximum of the density on a bond between two like atoms of a non-metal or metalloid to those atoms.", "Electrons between the atoms, as in an electride, count as an atom's unless the density has a maximum there."], "caution": "The crystal's structure or ground state is in some doubt; see the notes after the results.", "values": {"mean_charges_e": {"Zr": 1.28, "Ti": 1.13, "In": -1.49, "N": -2.05}, "mean_basin_volumes_Å3": {"Zr": 15.2, "Ti": 12.4, "In": 27.6, "N": 12.3}}, "structure": {"cell": {"a": 4.173, "c": 4.59}, "sites": [["Zr", "1a", 0, 0, 0], ["Ti", "2e", 0, 0.5, 0.5], ["In", "1c", 0.5, 0.5, 0], ["N", "1b", 0, 0, 0.5]], "relaxed_in": "r²SCAN", "starting_structure": "a calculated one from the Alexandria database"}, "ground_state": {"method": "r²SCAN", "program": "our DFT code", "energy_above_hull_meV_per_atom": 59, "magnetic_order": "antiferromagnetic"}, "notes_on_the_results": {"notes": ["The remaining notes are on the crystal's structure and ground state.", "Only some starts reach its moments, and DFT often gives such a metal moments that the real one lacks, so this one's may not be real."]}, "run_times": {"this_property": ["Our DFT code, r²SCAN single point with Bader charges (10 atoms, 576 k-points, spin-polarised): 52 s on 16 vCPUs (AMD EPYC)."]}}